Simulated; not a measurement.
{"formula": "C12H16CuN4O4", "space_group": "P2_1/c", "property": "band gap", "method": {"name": "HSE06, without phonons or spin–orbit coupling", "program": "dft", "known_error": "In our tests on nine magnetic oxides of copper, HSE06's gap was always wider than the measured one, by 1.4 eV on average."}, "notes": ["Excitations within a partly filled d shell can absorb light far below this gap.", "The remaining notes are on the crystal's structure and ground state.", "r²SCAN binds monovalent Cu in oxides too weakly against divalent Cu and the metal, by about 0.1 eV for each Cu atom in our test against measurement. So it makes Cu₂O unstable against CuO and Cu, though the real one is stable.", "r²SCAN+rVV10 can choose the wrong magnetic order, or give one to a crystal that really has none."], "caution": "The crystal's structure or ground state is in some doubt; see the notes after the results.", "values": {"band_gap_eV": 3.99, "gap_type": "direct", "valence_top_at": "Γ", "conduction_bottom_at": "Γ", "least_direct_gap_eV": 3.99, "sizes_of_the_largest_moments_within_atomic_spheres_μB": {"Cu": 0.76}}, "structure": {"cell": {"a": 5.589, "b": 8.545, "c": 14.702, "beta": 104.73}, "sites": [["N", "4e", 0.1214, 0.0274, 0.1382], ["N", "4e", 0.3163, 0.5167, 0.7856], ["H", "4e", 0.0385, 0.7465, 0.3398], ["H", "4e", 0.1563, 0.0846, 0.5448], ["H", "4e", 0.2128, 0.1924, 0.3474], ["H", "4e", 0.1859, 0.0059, 0.6588], ["H", "4e", 0.2899, 0.6031, 0.0734], ["H", "4e", 0.3368, 0.6805, 0.6779], ["H", "4e", 0.3808, 0.5956, 0.9238], ["H", "4e", 0.4973, 0.7147, 0.8475], ["Cu", "2a", 0, 0, 0], ["C", "4e", 0.0765, 0.1501, 0.1919], ["C", "4e", 0.1984, 0.1249, 0.284], ["C", "4e", 0.2666, 0.5711, 0.6969], ["C", "4e", 0.2737, 0.0143, 0.6006], ["C", "4e", 0.4764, 0.5936, 0.8676], ["C", "4e", 0.4914, 0.5902, 0.5078], ["O", "4e", 0.2778, 0.6456, 0.5035], ["O", "4e", 0.3159, 0.1689, 0.9772]], "relaxed_in": "r²SCAN+rVV10", "starting_structure": "a measured one from the Crystallography Open Database"}, "ground_state": {"method": "r²SCAN+rVV10", "program": "dft", "energy_above_hull_meV_per_atom": 186, "band_gap_eV": 1.42, "magnetic_order": "ferromagnetic", "kind_of_order_is_decided_in_this_method": false}, "notes_on_the_results": {"notes": ["Both edges belong to the minority spin.", "The remaining notes are on the crystal's structure and ground state.", "Its volume ends 5% smaller than in the measured structure from which it began. The calculation leaves out thermal and zero-point expansion.", "The magnetic order is undecided, since the lowest states are too close to rank with confidence."]}, "run_times": {"this_property": ["HSE06 single point with band energies (74 atoms, 18 k-points, bands at 7 k-points, spin-polarised): 83 s on 32 vCPUs (AMD EPYC)."]}}